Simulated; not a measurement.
{"formula": "InTa4Se4S4", "space_group": "F-43m", "property": "electric field gradients and quadrupole couplings", "method": {"name": "r²SCAN", "program": "dft", "known_error": "In our tests on 74 crystals, none a known magnet or with a U, 83 quadrupole couplings lay typically 10% from the measured ones, but small ones can be far off, and in four salts with nearly degenerate d orbitals Fe's Mössbauer splittings were mostly 1.6 to 3 times too large."}, "notes": ["The gradients are for atoms at rest. Vzz is the tensor's principal value of largest size. A coupling is the size of eQVzz/h, for the isotope's tabulated quadrupole moment Q (Stone, IAEA, INDC(NDS)-0833, 2021).", "Spin–orbit coupling is left out, which can move the gradients at and beside In and Ta. In our tests it moved some heavy elements' by next to nothing, and Bi's in Bi₂Se₃ by over half.", "The gradients are those of the magnetic state, whose order, uneven filling of the orbitals or slight distortion can give a site a gradient or an asymmetry that the structure's symmetry forbids. Where it makes a site's atoms differ, the largest is given. An NQR line leaves out the hyperfine field of that order, which would split it."], "caution": "Some of these results are doubtful; see the notes after them.", "structure": {"cell": {"a": 10.472}, "sites": [["In", "4a", 0, 0, 0], ["Ta", "16e", 0.3994, 0.3994, 0.3994], ["Se", "16e", 0.1397, 0.1397, 0.1397], ["S", "16e", 0.627, 0.627, 0.627]], "relaxed_in": "r²SCAN", "starting_structure": "a calculated one, made by putting other elements into a structure from the Materials Project or the Crystallography Open Database and relaxing it with the learned potential PET-OMat"}, "values": {"sites": {"In": {"Vzz_1e21_V_per_m2": 0.0}, "Ta": {"Vzz_1e21_V_per_m2": 2.42, "asymmetry": 0.0, "isotope": "181Ta", "quadrupole_coupling_size_MHz": 186, "highest_NQR_line_MHz": 39.8}, "Se": {"Vzz_1e21_V_per_m2": 12.0, "asymmetry": 0.0}, "S": {"Vzz_1e21_V_per_m2": -0.53, "asymmetry": 0.0, "Vzz_axis": "along ⟨111⟩", "isotope": "33S", "quadrupole_coupling_size_MHz": 0.89, "highest_NQR_line_MHz": 0.445}}}, "ground_state": {"method": "r²SCAN", "program": "dft", "energy_above_hull_meV_per_atom": 36, "magnetic_order": "ferromagnetic", "kind_of_order_is_decided_in_this_method": false}, "notes_on_the_results": {"notes": ["Among the atoms of S, Vzz lies along 4 different directions.", "By Löwdin's projections, S's p orbital along the axis of Vzz holds 1.49 electrons, and the two across it 1.47 each on average. These counts move charge from anions to cations, so they compare only between sites with like neighbours, and to about 0.03 electron. In our tests an imbalance of under 0.2 electron followed the gradient poorly.", "At Ta and Se, a coarser mesh of k-points may change the gradient by up to a quarter, or by 0.04 × 10²¹ V/m² where it is small.", "The remaining notes are on the crystal's structure and ground state.", "The magnetic order is undecided, since no order with opposed spins was tried. DFT often gives a metal weak moments that the real one lacks, so this one's may not be real.", "The ground state's Fermi level lies about 0.2 eV above a gap of about 0.6 eV, with 1 electron between them for every 13 atoms."]}, "run_times": {"this_property": ["r²SCAN single point with electric field gradients (13 atoms, 9×9×9 k-mesh, spin-polarised): 43 s on 16 vCPUs (AMD EPYC).", "r²SCAN single point with electric field gradients (13 atoms, 7×7×7 k-mesh, spin-polarised): 82 s on 4 vCPUs (AMD EPYC).", "r²SCAN single point (13 atoms, 7×7×7 k-mesh, spin-polarised): 88 s on 4 vCPUs (AMD EPYC).", "Together these used 23 vCPU-minutes."]}}